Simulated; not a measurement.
{"formula": "Sc2AgAu4Al", "space_group": "R-3m", "property": "plasma frequency and Fermi velocity", "method": {"name": "r²SCAN", "program": "The DFT code and BoltzTraP2 26.3.1", "known_error": "In our tests on 28 metals, its plasma frequencies missed the measured ones by 13% in the median and were mostly too high, most of all in the magnets Fe and FeSn, at 1.7 and 2.6 times the measured."}, "notes": ["BoltzTraP2 interpolated the bands from 1030 irreducible k-points. The sums over the Fermi surface are at 300 K, without spin–orbit coupling. The plasma frequency is Drude's, unscreened. All electrons are taken to have one mean free path λ, which isn't calculated. Correlations that make electrons heavier are left out."], "structure": {"cell": {"a": 4.653, "c": 22.815}, "sites": [["Sc", "6c", 0, 0, 0.2538], ["Ag", "3a", 0, 0, 0], ["Au", "6c", 0, 0, 0.1306], ["Au", "6c", 0, 0, 0.3821], ["Al", "3b", 0, 0, 0.5]], "relaxed_in": "r²SCAN", "starting_structure": "a calculated one from the Alexandria database"}, "values": {"plasma_frequency_eV": 5.18, "rms_fermi_velocity_1e5_m_per_s": 6.3, "resistivity_times_mean_free_path_1e-16_ohm_m2": 12.5, "lowest_plasma_frequency_eV": 5.06, "highest_plasma_frequency_eV": 5.4, "resistivity_times_mean_free_path_along_best_axis_1e-16_ohm_m2": 12.1, "resistivity_times_mean_free_path_along_worst_axis_1e-16_ohm_m2": 12.8}, "ground_state": {"method": "r²SCAN", "program": "dft", "energy_above_hull_meV_per_atom": 48, "magnetic_order": "none"}, "notes_on_the_results": {"notes": ["The plasma frequency is 5.06 eV in the ab plane and 5.40 along c, with a root mean square of 5.18. On their own k-mesh, these sums have 0.46 states per eV and atom at the Fermi level.", "The resistivity times λ is 12.8 × 10⁻¹⁶ Ω m² in the ab plane and 12.1 along c, with a harmonic mean of 12.5."]}, "run_times": {"this_property": ["r²SCAN single point with band energies, 2 runs (8 atoms, 338 k-points): 18 s (bands at 58 k-points) and 26 s (bands at 144 k-points) on 4 vCPUs (AMD EPYC).", "r²SCAN single point with band energies, 5 runs (8 atoms, 338 k-points): from 15 s (bands at 396 k-points) to 26 s (bands at 1,030 k-points) on 16 vCPUs (AMD EPYC), summing to 89 s.", "BoltzTraP2, band interpolation and Boltzmann transport, 4 runs (8 atoms, 6 bands): from 9 s (58 irreducible k-points) to 18 s (1,030 irreducible k-points) on 4 vCPUs (AMD EPYC), summing to 52 s.", "Together these used 30 vCPU-minutes."]}}